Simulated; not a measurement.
{"formula": "Bi2In4S9", "space_group": "P-3c1", "property": "point defect", "of": {"defect": "In on Bi's site"}, "method": {"name": "r²SCAN supercell at one k-point, searched from several starting structures in PBEsol, corrected for its size, and set against HSE06's band edges", "program": "VASP 6.6.1, with our DFT code for the band edges and the permittivity, and pydefect 0.10.1 for the correction"}, "notes": ["Charges from 0 to −2 were calculated, in a supercell of 90 atoms whose images lie 11.7 Å apart. There, at one mean-value k-point, away from Γ, VASP relaxed eight defect structures with PBEsol, and then, with r²SCAN, the best at each charge that the defect held. A relaxation stops, often at its first step in the second functional, once it is predicted to gain under 4 meV more in the first or 8 meV in the second, and that gain is counted. One that runs out of steps may have up to 50 meV left. The size correction (after Kumagai and Oba) uses a static permittivity of 25 to 29 by axis.", "The remaining notes are on the crystal's structure and ground state.", "Without spin–orbit coupling, the gap in r²SCAN of a compound of Pb, Bi or Po can be far wider than the real one, as it is in PbTe and Bi₂Te₃.", "With spin–orbit coupling a gap in r²SCAN is usually too narrow, so it needn't be nearer the real one than the gap without."], "caution": "Some of these results are doubtful; see the notes after them.", "structure": {"cell": {"a": 6.765, "c": 18.208}, "sites": [["Bi", "4c", 0, 0, 0.146], ["In", "4d", "1/3", "2/3", 0.0199], ["In", "4d", "1/3", "2/3", 0.3154], ["S", "6f", 0.32, 0, 0.25], ["S", "12g", 0.0343, 0.3829, 0.919]], "relaxed_in": "r²SCAN", "starting_structure": "a calculated one from the Alexandria database"}, "values": {"host_band_gap_eV": 1.95, "stable_charges": [0], "further_charges_may_be_stable": true, "transition_levels": [], "formation_energy_with_fermi_level_at_valence_band_top_eV": {"0": -0.04, "-1": 2.05, "-2": 4.19}, "formation_energy_with_fermi_level_in_mid_gap_eV": -0.04, "growth_for_these_energies": {"favours_the_defect": "most", "chemical_potentials_from_elements_at_0_K_eV": {"In": -0.82, "Bi": 0.0}, "in_equilibrium_with": ["the phases into which the crystal would decompose, in its place", "solid In₂S₃ from the Materials Project", "solid BiInS₃ (structure by analogy)"]}}, "ground_state": {"method": "r²SCAN", "program": "our DFT code", "energy_above_hull_meV_per_atom": 54, "magnetic_order": "none"}, "notes_on_the_results": {"notes": ["Aligned by the mean electrostatic potential, HSE06's valence-band top lies 0.26 eV below r²SCAN's, and its conduction-band bottom 0.10 eV above r²SCAN's, whose gap is 1.59 eV with the supercell's settings. These values leave out spin–orbit coupling, which narrows the ground state's gap by 0.22 eV. Unless it is said below, a deep level stays put while those edges move, so its depth changes by that edge's shift.", "The defect is neutral at every Fermi level, with no level in the gap. No negative state was found to be stable in the gap (though the crossing (0/−1) lies only 0.14 eV inside the conduction band).", "At a charge of 0, it has 6 S at 2.61 to 2.78 Å, where Bi had 6 S at 2.75 to 2.88 Å.", "These energies put the crystal 54 meV per atom above its competing phases of other formulas, so it is taken as level with them, which narrows the chemical potentials' range or fixes them.", "No run was made at a positive charge, since the search stops where PBEsol shows no level of the defect's own for more holes, so such a state isn't ruled out.", "No growth is in equilibrium with so unstable a crystal. Its own atoms' chemical potentials are on average 0.05 eV higher than those that are used, and one element's may be many times that, which would shift the formation energies, but not the levels. When neutral it costs about nothing, so it mixes freely with the host.", "At a charge of −1 and −2, where it isn't stable, the last carriers may be the band's own, which only so small a cell holds near the defect. Only the nearest neighbours are listed, so longer bonds may be left out.", "The remaining notes are on the crystal's structure and ground state.", "Another structure of this formula, a measured one (COD 2107395) in space group P2_1/m, lies 48 meV per atom below the crystal.", "The ground state's band edges weren't searched for again with spin–orbit coupling, so its gap with that may be too wide."], "on_the_method": {"known_error": "This sort of defect wasn't checked systematically, but donors' levels deeper than 0.1 eV were 0.4 eV from measured ones on average, and anion vacancies' 0.6 eV; formation energies were 0.5 eV off for Schottky and Frenkel pairs, nearly all in halides, and a like calculation of neutral oxygen vacancies was 0.8 eV off."}}, "run_times": {"this_property": ["Our DFT code, r²SCAN single point (30 atoms, 36 k-points): 20 s on 4 vCPUs (AMD EPYC).", "Our DFT code, HSE06 single point with band energies (30 atoms, 36 k-points, bands at 2 k-points): 3.6 min on 32 vCPUs (AMD EPYC).", "Our DFT code, r²SCAN single point with band energies (30 atoms, 36 k-points, bands at 4 k-points): 18 s on 16 vCPUs (AMD EPYC).", "Our DFT code, r²SCAN DFPT Γ-point phonons, permittivity and Born charges with their ground state (30 atoms, 36 k-points, further k-points of its own for the field's response): 2.3 min on 16 vCPUs (AMD EPYC).", "pydefect, finite-size charge corrections, 7 runs: 2 to 3 s each on 4 vCPUs (AMD EPYC), summing to 15 s.", "Its runs, timed or not, include those on the perfect crystal, and any on an element, but not those behind its hull of competing phases."]}}